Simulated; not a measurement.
{"formula": "FePd6Ag3", "space_group": "P2_1/m", "property": "electric field gradients and quadrupole couplings", "method": {"name": "r²SCAN", "program": "our DFT code", "known_error": "In our tests on 74 crystals, none a known magnet or with a U, 83 quadrupole couplings lay typically 10% from the measured ones, but small ones can be far off, and in four salts with nearly degenerate d orbitals Fe's Mössbauer splittings were mostly 1.6 to 3 times too large."}, "notes": ["The gradients are for atoms at rest. Vzz is the tensor's principal value of largest size. A coupling is the size of eQVzz/h, for the isotope's tabulated quadrupole moment Q (Stone, IAEA, INDC(NDS)-0833, 2021). A site's number counts its element's sites in the structure's order.", "The gradients are those of the magnetic state, whose order, uneven filling of the orbitals or slight distortion can give a site a gradient or an asymmetry that the structure's symmetry forbids. Where it makes a site's atoms differ, the largest is given. An NQR line leaves out the hyperfine field of that order, which would split it.", "The remaining notes are on the crystal's structure and ground state.", "r²SCAN puts the magnetic metals Cr, Fe and Co too low in energy beside many of their compounds, so one that has been made can seem unstable, most of all where that element is among its competing phases.", "r²SCAN can give a metal moments that are too large, or that the real one lacks, and can choose the wrong order."], "caution": "Some of these results are doubtful; see the notes after them.", "structure": {"cell": {"a": 8.704, "b": 3.988, "c": 8.88, "beta": 91.76}, "sites": [["Fe", "2e", 0.0579, 0.25, 0.3838], ["Pd", "2e", 0.1286, 0.25, 0.6798], ["Pd", "2e", 0.3421, 0.25, 0.2998], ["Pd", "2e", 0.5513, 0.25, 0.8999], ["Pd", "2e", 0.7748, 0.25, 0.5076], ["Pd", "2e", 0.85, 0.25, 0.803], ["Pd", "2e", 0.9536, 0.25, 0.1066], ["Ag", "2e", 0.2481, 0.25, 0.9933], ["Ag", "2e", 0.4477, 0.25, 0.5971], ["Ag", "2e", 0.6537, 0.25, 0.2076]], "relaxed_in": "r²SCAN", "starting_structure": "a calculated one from the Alexandria database"}, "values": {"sites": {"Fe": {"Vzz_1e21_V_per_m2": -1.26, "asymmetry": 0.41}, "Pd1": {"Vzz_1e21_V_per_m2": -3.39, "asymmetry": 0.96, "Vzz_axis": "at 72° to its shortest bond (to Fe)", "isotope": "105Pd", "quadrupole_coupling_size_MHz": 54.0, "highest_NQR_line_MHz": 14.4}, "Pd2": {"Vzz_1e21_V_per_m2": 2.77, "asymmetry": 0.31, "Vzz_axis": "along its bonds to Ag and Fe", "isotope": "105Pd", "quadrupole_coupling_size_MHz": 44.1, "highest_NQR_line_MHz": 13.0}, "Pd3": {"Vzz_1e21_V_per_m2": -0.47, "asymmetry": 0.31, "Vzz_axis": "at 68° to its shortest bond (to Pd)", "isotope": "105Pd", "quadrupole_coupling_size_MHz": 7.57, "highest_NQR_line_MHz": 2.23}, "Pd4": {"Vzz_1e21_V_per_m2": -3.11, "asymmetry": 0.94, "Vzz_axis": "at 73° to its shortest bond (to Fe)", "isotope": "105Pd", "quadrupole_coupling_size_MHz": 49.7, "highest_NQR_line_MHz": 13.3}, "Pd5": {"Vzz_1e21_V_per_m2": -2.52, "asymmetry": 0.12, "Vzz_axis": "at 55° to its shortest bond (to Pd)", "isotope": "105Pd", "quadrupole_coupling_size_MHz": 40.2, "highest_NQR_line_MHz": 12.0}, "Pd6": {"Vzz_1e21_V_per_m2": 2.73, "asymmetry": 0.01, "Vzz_axis": "along its bonds to Fe and Pd", "isotope": "105Pd", "quadrupole_coupling_size_MHz": 43.6, "highest_NQR_line_MHz": 13.1}, "Ag1": {"Vzz_1e21_V_per_m2": 1.22, "asymmetry": 0.89}, "Ag2": {"Vzz_1e21_V_per_m2": -1.96, "asymmetry": 0.09}, "Ag3": {"Vzz_1e21_V_per_m2": -1.4, "asymmetry": 0.57}}}, "ground_state": {"method": "r²SCAN", "program": "our DFT code", "energy_above_hull_meV_per_atom": 18, "magnetic_order": "ferromagnetic", "kind_of_order_is_decided_in_this_method": false}, "notes_on_the_results": {"notes": ["At Pd3, a coarser mesh of k-points changes the gradient by 11%.", "By Löwdin's projections, Pd1's d orbitals hold 9.40 electrons, and dxy + dx²−y² − (dxz + dyz)/2 − dz² is −0.01, with z along the axis of Vzz; Pd2's d orbitals hold 9.44 electrons, and dxy + dx²−y² − (dxz + dyz)/2 − dz² is +0.04, with z along the axis of Vzz; Pd4's d orbitals hold 9.41 electrons, and dxy + dx²−y² − (dxz + dyz)/2 − dz² is −0.01, with z along the axis of Vzz. These counts move charge from anions to cations, so they compare only between sites with like neighbours, and to about 0.03 electron. A positive imbalance makes Vzz more positive, but uneven p orbitals, which aren't counted, often outweigh it.", "The gradient at Pd1, Pd2, Pd3, Pd4, Pd5 and Pd6 is what is left of large parts that cancel. In our repeats of gradients over 0.3 × 10²¹ V/m² that passed our other checks, our DFT code's and VASP's sizes differed by over a quarter at 3 of 36 sites of Pd and 12 of 55 of Pt.", "At Fe, Ag1, Ag2 and Ag3, a coarser mesh of k-points may change the gradient by up to a quarter, or by 0.04 × 10²¹ V/m² where it is small.", "Where the asymmetry is near 1, Vzz's sign and axis say little.", "The remaining notes are on the crystal's structure and ground state.", "The magnetic order is undecided, since the lowest states are too close to rank with confidence."]}, "run_times": {"this_property": ["Our DFT code, r²SCAN single point with electric field gradients, 2 runs (20 atoms, spin-polarised): 2.7 min (616 k-points) and 3.6 min (288 k-points) on 16 vCPUs.", "Our DFT code, r²SCAN single point (20 atoms, 288 k-points, spin-polarised): 3.2 min on 16 vCPUs (Intel Xeon).", "Together these used 2.5 vCPU-hours."]}}